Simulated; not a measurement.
{"material": "amorphous SiO₂/largely crystalline HfO₂ with an oxide layer of Ti", "family": "dipole layers between amorphous silica and largely crystalline hafnia", "design": {"dopant": "Ti", "codopant": null, "share": 50}, "added_cations_1e14_per_cm2": {"Ti": 7.26}, "method": "Learned potentials made this structure. NEP89 quenched the two films, and PET-MAD relaxed them, and then, with every mass set to 25 u, melted the middle of the stack at 5000 K, held it at 3200 K for 4.5 ps, cooled it to 1400 K in 9 ps and then to 100 K, and relaxed it. r²SCAN at 500 eV (PAW, Γ point, dipole correction) then relaxed it for up to 12 steps, towards 0.12 eV/Å. Atoms tagged 0 stayed where the potentials put them, and those tagged 2 moved as one body. The undoped stacks' and crystalline oxides' values were calculated beforehand in the DFT code, with the same PAW files. A threshold shift is the vacuum step of a blank, which is the same stack with a layer of HfO₂, less this stack's.", "check_against_measurements": "This method missed its check: for six elements, differences between mean shifts were 0.32 V off, where 0.25 was allowed and predicting no change gives 0.44. That supports a large change's direction, and not its size. The other quantities are unchecked. Measured with Ti alone, in other stacks: about +0.25 V for 1 nm of its oxide (Maeng et al., Applied Physics Letters 96, 082905, 2010).", "limits": "There is no silicon channel, gate metal or fixed charge, and the layer was put at the interface by hand. The potentials have no explicit long-range electrostatics. PET-MAD's energies favour large dipoles more than r²SCAN's do, so it probably exaggerates differences between layers. The slab's free faces can set its gap. The melt's height is fixed by an assumed volume for each oxide, which the added thickness mostly repeats.", "note": "This is one small glass. Its step scatters from glass to glass by 0.6 to 1.2 V, depending on the layer, so only the mean of many is a prediction. A state's shares are as the DFT code divides it among the atoms, and another division would give other shares.", "zero_of_the_shifts": "The blank only adds HfO₂ to HfO₂, which should shift nothing, yet its vacuum step lies 0.26 ± 0.05 V from that of the stack with no layer, for an unknown cause. So the zero of these shifts is unsure by about that much, and those from the blank were mostly more negative than the measured ones. This layer's mean shift is negative from the blank and positive from the stack with no layer, so the calculation doesn't show which way it moves a threshold.", "threshold_shift_of_all_cells_V": {"mean": -0.029, "standard_error": 0.062, "cells": 127, "mean_from_the_stack_with_no_layer": 0.234}, "r2SCAN": {"vacuum_step_hafnia_less_silica_eV": -1.908, "slab_gap_eV": 3.166, "highest_filled_state_shares": {"Si": 0.0, "O": 0.95, "Hf": 0.03, "Ti": 0.01}, "lowest_empty_state_shares": {"Si": 0.0, "O": 0.2, "Hf": 0.02, "Ti": 0.77}, "threshold_shift_V": -0.494, "largest_force_left_eV_per_angstrom": 0.119, "dopants": {"Ti": {"effective_coordination_number": 4.07, "oxygen_bond_angstrom": 1.85, "share_of_its_oxygens_on_Si": 0.43, "share_of_its_oxygens_on_Hf": 0.43}}, "Si_O_Si_bridges": 42, "oxygens_on_one_Si": 12, "O_O_bonds": 0}, "structure_from_the_learned_potentials": {"cell_angstrom": [10.5, 10.5, 29.0], "elements": "Si O O O O O Si Si Si O O Si O O O O Si O Si O O Si Si O O O Si O O Si O O Si Si O Si O Si O O Si Si Si O O O O O Si O O O O O O O O O Si O O O Si O Si O Si O O O Si O Hf Hf Hf O O O O O O O O O O O O Hf Hf Hf O O Hf Hf Hf O Hf Hf O Hf Hf O O O O O Hf O O O Hf Hf O Hf O O O Hf O Hf O O O O O O O O Hf O O O O O O Hf Hf Hf O Hf O O O O O Ti O O O O Ti Ti Ti O O O O Ti O O O O O Ti Ti O Ti O", "tags": "111000101110100101011000000101000111100011001001010100101011011010010101222211222112211111121122212121211122111121112212211112222212212122211122111111111111111111111111", "positions_angstrom": [[9.506, 5.922, 11.208], [9.045, 5.129, 9.872], [4.229, 10.153, 9.774], [1.648, 9.165, 5.657], [3.771, 7.743, 5.279], [7.476, 1.032, 5.92], [2.675, 2.452, 12.221], [8.667, 5.42, 8.333], [9.258, 4.002, 13.728], [1.786, 1.138, 12.095], [5.738, 3.971, 11.027], [5.131, 8.196, 6.066], [7.924, 0.832, 14.195], [7.151, 5.95, 8.213], [3.136, 3.356, 7.223], [8.57, 7.299, 11.174], [9.757, 3.975, 6.311], [9.121, 5.113, 12.554], [4.71, 3.02, 7.195], [5.358, 0.281, 14.063], [1.877, 4.386, 9.364], [0.182, 9.459, 6.273], [2.316, 7.725, 5.976], [6.136, 0.165, 7.942], [9.752, 8.157, 5.936], [8.655, 4.036, 7.5], [6.038, 0.501, 6.383], [1.743, 9.415, 10.802], [9.465, 2.635, 5.506], [1.929, 4.955, 10.894], [4.958, 1.707, 6.257], [1.26, 6.576, 5.556], [10.224, 6.617, 6.121], [3.318, 9.126, 10.636], [5.143, 5.485, 13.215], [5.226, 2.58, 10.339], [5.964, 6.584, 10.959], [5.891, 5.716, 7.225], [1.317, 1.88, 8.524], [0.708, 3.971, 7.028], [5.847, 10.365, 9.528], [5.063, 5.367, 11.59], [0.189, 0.71, 8.683], [9.818, 6.382, 7.692], [2.47, 3.513, 16.383], [0.458, 9.828, 7.849], [9.933, 0.17, 5.557], [6.153, 1.223, 10.422], [9.016, 1.282, 6.274], [1.711, 3.725, 11.927], [6.062, 6.858, 6.05], [10.369, 0.519, 10.235], [9.345, 1.273, 7.894], [4.539, 5.926, 8.116], [3.489, 7.696, 9.909], [2.402, 7.455, 7.586], [6.634, 8.424, 12.677], [9.585, 5.311, 5.383], [0.785, 0.044, 11.487], [3.803, 2.321, 11.063], [4.741, 8.423, 7.637], [3.91, 9.054, 12.139], [6.676, 0.316, 15.012], [5.104, 2.772, 8.739], [7.003, 7.832, 11.194], [5.697, 9.625, 5.56], [1.774, 3.389, 8.093], [0.669, 6.006, 11.126], [5.662, 4.224, 6.625], [3.469, 5.444, 11.181], [3.788, 7.325, 8.393], [6.674, 9.059, 10.122], [4.418, 4.496, 23.281], [7.919, 9.749, 23.299], [6.168, 1.832, 22.184], [7.918, 0.717, 21.907], [2.753, 7.476, 20.146], [9.539, 2.516, 13.159], [6.17, 8.454, 23.668], [4.42, 3.243, 21.696], [7.922, 8.498, 21.714], [9.829, 7.351, 19.908], [10.31, 10.201, 12.721], [6.166, 5.644, 23.714], [6.165, 0.398, 23.72], [2.922, 9.895, 19.449], [6.086, 2.065, 20.067], [2.632, 5.503, 17.531], [4.454, 8.569, 19.568], [6.121, 5.903, 18.357], [6.099, 7.268, 20.03], [4.418, 0.716, 21.899], [9.868, 6.242, 18.109], [0.815, 3.501, 19.534], [4.418, 9.75, 23.296], [0.918, 0.717, 21.9], [0.918, 4.498, 23.286], [7.858, 3.393, 19.596], [4.421, 8.496, 21.712], [6.113, 0.761, 18.384], [7.917, 4.496, 23.284], [1.244, 7.099, 18.11], [2.668, 0.4, 23.717], [4.496, 4.676, 17.975], [6.475, 1.316, 16.291], [4.419, 1.87, 18.221], [2.67, 7.086, 22.193], [9.665, 3.204, 23.659], [0.799, 2.089, 18.012], [7.876, 1.76, 18.379], [4.341, 3.399, 19.58], [1.107, 8.603, 19.552], [9.671, 8.457, 23.67], [7.976, 8.594, 19.627], [6.183, 4.567, 19.875], [3.449, 5.817, 15.671], [7.919, 5.972, 21.901], [9.668, 1.835, 22.188], [4.376, 7.224, 17.955], [9.67, 7.087, 22.194], [2.67, 5.645, 23.714], [6.279, 9.804, 19.784], [9.713, 2.092, 20.061], [9.516, 4.618, 19.499], [2.56, 2.111, 19.973], [2.67, 3.205, 23.652], [0.914, 3.244, 21.702], [9.67, 0.4, 23.721], [2.668, 1.833, 22.182], [7.918, 3.244, 21.699], [2.526, 4.592, 19.438], [9.668, 5.645, 23.714], [0.92, 5.969, 21.9], [3.169, 0.885, 16.224], [0.919, 8.495, 21.712], [9.697, 0.694, 18.495], [0.918, 9.751, 23.295], [6.169, 7.087, 22.192], [6.167, 3.202, 23.653], [2.512, 0.88, 18.136], [7.872, 7.035, 18.286], [5.028, 9.6, 17.609], [4.42, 5.969, 21.895], [2.668, 8.457, 23.666], [0.646, 4.682, 17.576], [5.028, 5.329, 15.04], [7.858, 4.013, 14.635], [0.871, 10.041, 18.054], [8.256, 9.724, 17.84], [6.07, 6.494, 16.184], [8.67, 8.788, 16.216], [5.179, 8.177, 16.402], [0.53, 3.153, 16.033], [3.306, 2.562, 13.704], [5.249, 3.564, 15.531], [7.402, 4.314, 17.619], [9.205, 2.581, 16.412], [5.114, 9.086, 13.42], [6.819, 9.205, 15.539], [9.654, 9.854, 19.949], [9.549, 7.25, 16.367], [9.678, 9.964, 15.478], [4.31, 8.283, 14.879], [7.525, 3.108, 16.184], [9.803, 0.885, 14.043], [10.462, 4.354, 14.788], [3.66, 2.435, 15.477], [0.719, 1.686, 15.04]]}, "structure_after_r2SCAN": {"cell_angstrom": [10.5, 10.5, 29.0], "elements": "Si O O O O O Si Si Si O O Si O O O O Si O Si O O Si Si O O O Si O O Si O O Si Si O Si O Si O O Si Si Si O O O O O Si O O O O O O O O O Si O O O Si O Si O Si O O O Si O Hf Hf Hf O O O O O O O O O O O O Hf Hf Hf O O Hf Hf Hf O Hf Hf O Hf Hf O O O O O Hf O O O Hf Hf O Hf O O O Hf O Hf O O O O O O O O Hf O O O O O O Hf Hf Hf O Hf O O O O O Ti O O O O Ti Ti Ti O O O O Ti O O O O O Ti Ti O Ti O", "tags": "111000101110100101011000000101000111100011001001010100101011011010010101222211222112211111121122212121211122111121112212211112222212212122211122111111111111111111111111", "positions_angstrom": [[9.612, 5.908, 11.171], [9.088, 5.116, 9.86], [4.31, 10.115, 9.806], [1.648, 9.165, 5.657], [3.771, 7.743, 5.279], [7.476, 1.032, 5.92], [2.75, 2.426, 12.162], [8.667, 5.42, 8.333], [9.501, 3.933, 13.656], [1.813, 1.145, 12.03], [5.837, 3.929, 10.985], [5.131, 8.196, 6.066], [8.132, 0.739, 14.076], [7.151, 5.95, 8.213], [3.136, 3.356, 7.223], [8.654, 7.276, 11.156], [9.757, 3.975, 6.311], [9.306, 5.077, 12.524], [4.71, 3.02, 7.195], [5.55, 0.185, 14.038], [1.923, 4.372, 9.363], [0.182, 9.459, 6.273], [2.316, 7.725, 5.976], [6.136, 0.165, 7.942], [9.752, 8.157, 5.936], [8.655, 4.036, 7.5], [6.038, 0.501, 6.383], [1.797, 9.434, 10.708], [9.465, 2.635, 5.506], [2.023, 4.948, 10.88], [4.958, 1.707, 6.257], [1.26, 6.576, 5.556], [10.224, 6.617, 6.121], [3.366, 9.104, 10.634], [5.342, 5.432, 13.134], [5.294, 2.549, 10.312], [6.05, 6.557, 10.872], [5.891, 5.716, 7.225], [1.317, 1.88, 8.524], [0.708, 3.971, 7.028], [5.913, 10.343, 9.521], [5.177, 5.331, 11.516], [0.189, 0.71, 8.683], [9.818, 6.382, 7.692], [2.794, 3.303, 16.277], [0.458, 9.828, 7.849], [9.933, 0.17, 5.557], [6.227, 1.201, 10.406], [9.016, 1.282, 6.274], [1.814, 3.735, 11.936], [6.062, 6.858, 6.05], [10.362, 0.504, 10.232], [9.345, 1.273, 7.894], [4.539, 5.926, 8.116], [3.521, 7.671, 9.919], [2.402, 7.455, 7.586], [6.684, 8.379, 12.608], [9.585, 5.311, 5.383], [0.84, 0.026, 11.428], [3.853, 2.293, 10.993], [4.741, 8.423, 7.637], [3.886, 9.019, 12.166], [6.928, 0.152, 14.908], [5.104, 2.772, 8.739], [7.085, 7.799, 11.126], [5.697, 9.625, 5.56], [1.774, 3.389, 8.093], [0.77, 6.013, 11.077], [5.662, 4.224, 6.625], [3.578, 5.415, 11.148], [3.788, 7.325, 8.393], [6.773, 9.036, 10.066], [4.776, 4.262, 23.142], [8.276, 9.514, 23.161], [6.526, 1.597, 22.046], [8.276, 0.482, 21.768], [3.108, 7.239, 20.008], [9.755, 2.445, 13.077], [6.528, 8.22, 23.53], [4.777, 3.009, 21.558], [8.28, 8.264, 21.575], [10.182, 7.115, 19.767], [10.44, 10.093, 12.688], [6.524, 5.409, 23.575], [6.523, 0.163, 23.582], [3.269, 9.662, 19.299], [6.447, 1.839, 19.938], [2.975, 5.295, 17.427], [4.798, 8.341, 19.443], [6.449, 5.668, 18.235], [6.439, 7.034, 19.89], [4.776, 0.481, 21.76], [10.213, 6.045, 17.96], [1.143, 3.266, 19.392], [4.776, 9.516, 23.158], [1.276, 0.483, 21.761], [1.276, 4.263, 23.148], [8.202, 3.162, 19.462], [4.778, 8.261, 21.574], [6.47, 0.525, 18.29], [8.275, 4.261, 23.146], [1.593, 6.892, 17.972], [3.026, 0.166, 23.578], [4.838, 4.441, 17.85], [6.786, 1.107, 16.222], [4.764, 1.623, 18.118], [3.028, 6.852, 22.055], [10.023, 2.97, 23.521], [1.112, 1.873, 17.846], [8.244, 1.521, 18.26], [4.685, 3.166, 19.444], [1.469, 8.378, 19.414], [10.029, 8.222, 23.531], [8.309, 8.341, 19.493], [6.534, 4.339, 19.755], [3.773, 5.619, 15.572], [8.277, 5.737, 21.762], [10.025, 1.6, 22.05], [4.7, 6.989, 17.835], [10.028, 6.853, 22.056], [3.028, 5.41, 23.576], [6.634, 9.574, 19.688], [10.083, 1.85, 19.925], [9.846, 4.383, 19.341], [2.887, 1.872, 19.829], [3.027, 2.97, 23.513], [1.272, 3.01, 21.564], [10.027, 0.165, 23.582], [3.026, 1.599, 22.044], [8.276, 3.01, 21.561], [2.862, 4.346, 19.304], [10.026, 5.41, 23.576], [1.278, 5.734, 21.762], [3.484, 0.677, 16.098], [1.276, 8.26, 21.574], [10.036, 0.444, 18.352], [1.276, 9.517, 23.157], [6.527, 6.852, 22.054], [6.525, 2.968, 23.515], [2.843, 0.664, 18.002], [8.213, 6.76, 18.17], [5.389, 9.36, 17.515], [4.778, 5.735, 21.757], [3.026, 8.222, 23.528], [0.98, 4.483, 17.447], [5.336, 5.124, 14.93], [8.108, 3.934, 14.568], [1.219, 9.817, 17.93], [8.539, 9.48, 17.726], [6.398, 6.295, 16.045], [8.969, 8.651, 16.074], [5.49, 7.961, 16.292], [0.838, 2.997, 15.907], [3.482, 2.469, 13.599], [5.539, 3.338, 15.374], [7.695, 4.053, 17.494], [9.495, 2.39, 16.216], [5.178, 9.026, 13.368], [7.109, 9.047, 15.401], [9.985, 9.612, 19.801], [9.897, 7.146, 16.27], [9.938, 9.938, 15.465], [4.521, 8.146, 14.842], [7.804, 2.902, 16.039], [10.021, 0.829, 13.976], [10.735, 4.24, 14.7], [3.947, 2.233, 15.331], [1.033, 1.568, 14.876]]}, "run_times": ["melt and quench of 2 cells with the learned potential PET-MAD, 64 runs (168 atoms): 2,288 to 5,323 s each on 4 vCPUs (AMD EPYC, Intel Xeon).", "r²SCAN relaxation, 128 runs (168 atoms): 71 to 881 s each on 16 vCPUs (AMD EPYC, Intel Xeon).", "HSE06 single point, 4 runs (168 atoms): 429 to 846 s each on 16 vCPUs (AMD EPYC, Intel Xeon)."]}